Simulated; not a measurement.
{"material": "amorphous Y₀.₈Mg₀.₂O₁.₄ on 4H-SiC", "family": "amorphous insulators on GaN and silicon carbide", "design": {"channel": "4H-SiC", "host": "Y", "guest": "Mg", "share": 0.2, "nitrogen": 0}, "what": "one periodic stack of amorphous Y₀.₈Mg₀.₂O₁.₄ and 4H-SiC(0001), with two interfaces", "formula": "Mg8Y32C120H24O68Si120", "method": "Quenched from the melt with the learned potential PET-MAD, and partly relaxed in r²SCAN with the channel's inner planes held. The barriers use this stack's line-up, HSE06 edges for the channel, and dielectric-dependent PBE0 edges for the vibrating glass. The channel is two mirrored halves, whose backs are capped with hydrogen and face each other across a gap.", "check_against_measurements": {"summary": "Barriers for holes were compared with 18 photoemission values from three groups, mostly of simple oxides on GaN. A change of insulator within one group's values was 0.63 eV off, against 1.03 eV for predicting no change, but among the metal oxides alone it was hardly better than predicting no change. Barriers for electrons failed the same check (1.6 eV off, no better than no change), and oxynitrides, the interface's own dipole and the other properties are unchecked.", "properties": {"barrier for holes": {"bar": "missed, with an error in a change of 0.63 eV, where 0.5 was allowed and predicting no change gives 1.03", "least_change_taken_as_resolved": "0.65 eV"}}, "failed": {"barrier for electrons": "an error in a change of 1.63 eV, against a bar of 0.50 and 1.60 for predicting no change"}}, "caveats": ["The hybrid's gaps of these glasses can miss those of real films by about 2 eV either way. Silica's is 9.9 eV against a measured 8.9 (Afanas'ev and Stesmans, 2000), and MgO's barriers on GaN are 2.3 eV for holes and 0.1 for electrons, against a measured 1.2 and 2.8 (Supardan and colleagues, 2019)."], "caution": "Some of these results are doubtful; see the notes after them.", "quench_ps": 13.8, "barriers_ev": {"electrons": -0.168, "holes": 2.843}, "r2scan_gap_at_one_k_point_ev": 2.139, "largest_force_left_ev_angstrom": 0.049, "structure_from_learned_potential": {"lattice_angstrom": [[9.228, 5.328, 0.0], [-9.228, 5.328, 0.0], [0.0, 0.0, 44.657]], "sites_fractional": [["Si", 0.0034, 0.5015, 0.6143], ["Si", 0.1637, 0.8291, 0.6135], ["Si", 0.0013, 0.0018, 0.6148], ["Si", 0.1713, 0.331, 0.6144], ["Si", 0.3328, 0.6654, 0.6142], ["Si", 0.3348, 0.1657, 0.6151], ["Si", 0.5003, 0.5026, 0.6151], ["Si", 0.6668, 0.8397, 0.616], ["Si", 0.5007, 0.0022, 0.6137], ["Si", 0.6704, 0.3421, 0.6139], ["Si", 0.8311, 0.6739, 0.6131], ["Si", 0.8319, 0.1728, 0.614], ["C", 0.1678, 0.6658, 0.5995], ["C", 0.3323, 0.9992, 0.6003], ["C", 0.1686, 0.1653, 0.6001], ["C", 0.334, 0.5001, 0.6], ["C", 0.5, 0.8345, 0.6005], ["C", 0.4998, 0.3353, 0.6006], ["C", 0.6636, 0.671, 0.6001], ["C", 0.8338, 0.0036, 0.6011], ["C", 0.666, 0.1715, 0.5996], ["C", 0.8375, 0.5065, 0.6001], ["C", 0.0001, 0.8361, 0.5995], ["C", 0.0033, 0.3346, 0.6005], ["Si", 0.1668, 0.6663, 0.5573], ["Si", 0.3331, 0.0, 0.5577], ["Si", 0.167, 0.1662, 0.5577], ["Si", 0.3335, 0.4999, 0.5576], ["Si", 0.5002, 0.8333, 0.5578], ["Si", 0.4996, 0.3335, 0.5579], ["Si", 0.6656, 0.6676, 0.5577], ["Si", 0.8332, 0.0003, 0.558], ["Si", 0.6664, 0.1675, 0.5574], ["Si", 0.8343, 0.5012, 0.5576], ["Si", 0.0, 0.834, 0.5574], ["Si", 0.0008, 0.3336, 0.5577], ["C", 0.1667, 0.5, 0.5433], ["C", 0.3333, 0.8333, 0.5433], ["C", 0.1667, 1.0, 0.5433], ["C", 0.3333, 0.3333, 0.5433], ["C", 0.5, 0.6667, 0.5433], ["C", 0.5, 0.1667, 0.5433], ["C", 0.6667, 0.5, 0.5433], ["C", 0.8333, 0.8333, 0.5433], ["C", 0.6667, 1.0, 0.5433], ["C", 0.8333, 0.3333, 0.5433], ["C", 0.0, 0.6667, 0.5433], ["C", 0.0, 0.1667, 0.5433], ["Si", 0.1667, 0.5, 0.5009], ["Si", 0.3333, 0.8333, 0.5009], ["Si", 0.1667, 1.0, 0.5009], ["Si", 0.3333, 0.3333, 0.5009], ["Si", 0.5, 0.6667, 0.5009], ["Si", 0.5, 0.1667, 0.5009], ["Si", 0.6667, 0.5, 0.5009], ["Si", 0.8333, 0.8333, 0.5009], ["Si", 0.6667, 1.0, 0.5009], ["Si", 0.8333, 0.3333, 0.5009], ["Si", 0.0, 0.6667, 0.5009], ["Si", 0.0, 0.1667, 0.5009], ["C", 0.1667, 0.6667, 0.4868], ["C", 0.3333, 0.0, 0.4868], ["C", 0.1667, 0.1667, 0.4868], ["C", 0.3333, 0.5, 0.4868], ["C", 0.5, 0.8333, 0.4868], ["C", 0.5, 0.3333, 0.4868], ["C", 0.6667, 0.6667, 0.4868], ["C", 0.8333, 0.0, 0.4868], ["C", 0.6667, 0.1667, 0.4868], ["C", 0.8333, 0.5, 0.4868], ["C", 0.0, 0.8333, 0.4868], ["C", 0.0, 0.3333, 0.4868], ["Si", 0.1667, 0.6667, 0.4445], ["Si", 0.3333, 0.0, 0.4445], ["Si", 0.1667, 0.1667, 0.4445], ["Si", 0.3333, 0.5, 0.4445], ["Si", 0.5, 0.8333, 0.4445], ["Si", 0.5, 0.3333, 0.4445], ["Si", 0.6667, 0.6667, 0.4445], ["Si", 0.8333, 0.0, 0.4445], ["Si", 0.6667, 0.1667, 0.4445], ["Si", 0.8333, 0.5, 0.4445], ["Si", 0.0, 0.8333, 0.4445], ["Si", 0.0, 0.3333, 0.4445], ["C", 1.0, 0.5, 0.4305], ["C", 0.1667, 0.8333, 0.4305], ["C", 0.0, 0.0, 0.4305], ["C", 0.1667, 0.3333, 0.4305], ["C", 0.3333, 0.6667, 0.4305], ["C", 0.3333, 0.1667, 0.4305], ["C", 0.5, 0.5, 0.4305], ["C", 0.6667, 0.8333, 0.4305], ["C", 0.5, 1.0, 0.4305], ["C", 0.6667, 0.3333, 0.4305], ["C", 0.8333, 0.6667, 0.4305], ["C", 0.8333, 0.1667, 0.4305], ["Si", 1.0, 0.5, 0.3881], ["Si", 0.1667, 0.8333, 0.3881], ["Si", 0.0, 0.0, 0.3881], ["Si", 0.1667, 0.3333, 0.3881], ["Si", 0.3333, 0.6667, 0.3881], ["Si", 0.3333, 0.1667, 0.3881], ["Si", 0.5, 0.5, 0.3881], ["Si", 0.6667, 0.8333, 0.3881], ["Si", 0.5, 1.0, 0.3881], ["Si", 0.6667, 0.3333, 0.3881], ["Si", 0.8333, 0.6667, 0.3881], ["Si", 0.8333, 0.1667, 0.3881], ["C", 0.1667, 0.6667, 0.374], ["C", 0.3333, 0.0, 0.374], ["C", 0.1667, 0.1667, 0.374], ["C", 0.3333, 0.5, 0.374], ["C", 0.5, 0.8333, 0.374], ["C", 0.5, 0.3333, 0.374], ["C", 0.6667, 0.6667, 0.374], ["C", 0.8333, 0.0, 0.374], ["C", 0.6667, 0.1667, 0.374], ["C", 0.8333, 0.5, 0.374], ["C", 0.0, 0.8333, 0.374], ["C", 0.0, 0.3333, 0.374], ["H", 0.1667, 0.6667, 0.3501], ["H", 0.3333, 0.0, 0.3501], ["H", 0.1667, 0.1667, 0.3501], ["H", 0.3333, 0.5, 0.3501], ["H", 0.5, 0.8333, 0.3501], ["H", 0.5, 0.3333, 0.3501], ["H", 0.6667, 0.6667, 0.3501], ["H", 0.8333, 0.0, 0.3501], ["H", 0.6667, 0.1667, 0.3501], ["H", 0.8333, 0.5, 0.3501], ["H", 0.0, 0.8333, 0.3501], ["H", 0.0, 0.3333, 0.3501], ["Si", 0.0003, 0.5003, 0.9986], ["Si", 0.1711, 0.8298, 0.9996], ["Si", 0.0031, 0.0007, 0.9992], ["Si", 0.1721, 0.3303, 0.9996], ["Si", 0.3298, 0.6592, 0.9996], ["Si", 0.333, 0.1622, 0.9999], ["Si", 0.5022, 0.5051, 0.001], ["Si", 0.6699, 0.8404, 0.9997], ["Si", 0.4985, 0.9979, 0.0], ["Si", 0.6667, 0.336, 0.9982], ["Si", 0.8324, 0.671, 0.9994], ["Si", 0.8352, 0.1716, 0.0008], ["C", 0.1659, 0.6632, 0.014], ["C", 0.3338, 0.9979, 0.0144], ["C", 0.1679, 0.1641, 0.0142], ["C", 0.3336, 0.4979, 0.0147], ["C", 0.4982, 0.8308, 0.0133], ["C", 0.5003, 0.3339, 0.013], ["C", 0.6685, 0.6721, 0.0143], ["C", 0.8372, 0.0042, 0.0138], ["C", 0.6658, 0.1683, 0.0135], ["C", 0.8333, 0.5016, 0.0126], ["C", 0.003, 0.8338, 0.013], ["C", 0.0044, 0.3356, 0.0132], ["Si", 0.1663, 0.6659, 0.0562], ["Si", 0.3333, 0.9995, 0.0564], ["Si", 0.1667, 0.1661, 0.0563], ["Si", 0.3331, 0.4996, 0.0566], ["Si", 0.4995, 0.8326, 0.056], ["Si", 0.5002, 0.3332, 0.0559], ["Si", 0.6671, 0.6679, 0.0564], ["Si", 0.8342, 0.0007, 0.0562], ["Si", 0.6662, 0.1672, 0.0561], ["Si", 0.8333, 0.5002, 0.0557], ["Si", 0.0007, 0.8335, 0.0559], ["Si", 0.0012, 0.3341, 0.056], ["C", 0.1667, 0.5, 0.0704], ["C", 0.3333, 0.8333, 0.0704], ["C", 0.1667, 1.0, 0.0704], ["C", 0.3333, 0.3333, 0.0704], ["C", 0.5, 0.6667, 0.0704], ["C", 0.5, 0.1667, 0.0704], ["C", 0.6667, 0.5, 0.0704], ["C", 0.8333, 0.8333, 0.0704], ["C", 0.6667, 1.0, 0.0704], ["C", 0.8333, 0.3333, 0.0704], ["C", 0.0, 0.6667, 0.0704], ["C", 0.0, 0.1667, 0.0704], ["Si", 0.1667, 0.5, 0.1128], ["Si", 0.3333, 0.8333, 0.1128], ["Si", 0.1667, 1.0, 0.1128], ["Si", 0.3333, 0.3333, 0.1128], ["Si", 0.5, 0.6667, 0.1128], ["Si", 0.5, 0.1667, 0.1128], ["Si", 0.6667, 0.5, 0.1128], ["Si", 0.8333, 0.8333, 0.1128], ["Si", 0.6667, 1.0, 0.1128], ["Si", 0.8333, 0.3333, 0.1128], ["Si", 0.0, 0.6667, 0.1128], ["Si", 0.0, 0.1667, 0.1128], ["C", 0.1667, 0.6667, 0.1269], ["C", 0.3333, 0.0, 0.1269], ["C", 0.1667, 0.1667, 0.1269], ["C", 0.3333, 0.5, 0.1269], ["C", 0.5, 0.8333, 0.1269], ["C", 0.5, 0.3333, 0.1269], ["C", 0.6667, 0.6667, 0.1269], ["C", 0.8333, 0.0, 0.1269], ["C", 0.6667, 0.1667, 0.1269], ["C", 0.8333, 0.5, 0.1269], ["C", 0.0, 0.8333, 0.1269], ["C", 0.0, 0.3333, 0.1269], ["Si", 0.1667, 0.6667, 0.1692], ["Si", 0.3333, 0.0, 0.1692], ["Si", 0.1667, 0.1667, 0.1692], ["Si", 0.3333, 0.5, 0.1692], ["Si", 0.5, 0.8333, 0.1692], ["Si", 0.5, 0.3333, 0.1692], ["Si", 0.6667, 0.6667, 0.1692], ["Si", 0.8333, 0.0, 0.1692], ["Si", 0.6667, 0.1667, 0.1692], ["Si", 0.8333, 0.5, 0.1692], ["Si", 0.0, 0.8333, 0.1692], ["Si", 0.0, 0.3333, 0.1692], ["C", 1.0, 0.5, 0.1831], ["C", 0.1667, 0.8333, 0.1831], ["C", 0.0, 0.0, 0.1831], ["C", 0.1667, 0.3333, 0.1831], ["C", 0.3333, 0.6667, 0.1831], ["C", 0.3333, 0.1667, 0.1831], ["C", 0.5, 0.5, 0.1831], ["C", 0.6667, 0.8333, 0.1831], ["C", 0.5, 1.0, 0.1831], ["C", 0.6667, 0.3333, 0.1831], ["C", 0.8333, 0.6667, 0.1831], ["C", 0.8333, 0.1667, 0.1831], ["Si", 1.0, 0.5, 0.2255], ["Si", 0.1667, 0.8333, 0.2255], ["Si", 0.0, 0.0, 0.2255], ["Si", 0.1667, 0.3333, 0.2255], ["Si", 0.3333, 0.6667, 0.2255], ["Si", 0.3333, 0.1667, 0.2255], ["Si", 0.5, 0.5, 0.2255], ["Si", 0.6667, 0.8333, 0.2255], ["Si", 0.5, 1.0, 0.2255], ["Si", 0.6667, 0.3333, 0.2255], ["Si", 0.8333, 0.6667, 0.2255], ["Si", 0.8333, 0.1667, 0.2255], ["C", 0.1667, 0.6667, 0.2397], ["C", 0.3333, 0.0, 0.2397], ["C", 0.1667, 0.1667, 0.2397], ["C", 0.3333, 0.5, 0.2397], ["C", 0.5, 0.8333, 0.2397], ["C", 0.5, 0.3333, 0.2397], ["C", 0.6667, 0.6667, 0.2397], ["C", 0.8333, 0.0, 0.2397], ["C", 0.6667, 0.1667, 0.2397], ["C", 0.8333, 0.5, 0.2397], ["C", 0.0, 0.8333, 0.2397], ["C", 0.0, 0.3333, 0.2397], ["H", 0.1667, 0.6667, 0.2636], ["H", 0.3333, 0.0, 0.2636], ["H", 0.1667, 0.1667, 0.2636], ["H", 0.3333, 0.5, 0.2636], ["H", 0.5, 0.8333, 0.2636], ["H", 0.5, 0.3333, 0.2636], ["H", 0.6667, 0.6667, 0.2636], ["H", 0.8333, 0.0, 0.2636], ["H", 0.6667, 0.1667, 0.2636], ["H", 0.8333, 0.5, 0.2636], ["H", 0.0, 0.8333, 0.2636], ["H", 0.0, 0.3333, 0.2636], ["O", 0.1357, 0.0295, 0.8468], ["Y", 0.1637, 0.9708, 0.8002], ["Y", 0.626, 0.8971, 0.8712], ["O", 0.6685, 0.3371, 0.9605], ["O", 0.8436, 0.2418, 0.8246], ["O", 0.6666, 0.8484, 0.6539], ["O", 0.597, 0.9914, 0.7858], ["O", 0.6168, 0.2415, 0.8607], ["Y", 0.193, 0.2587, 0.87], ["Y", 0.8309, 0.2648, 0.8736], ["O", 0.2624, 0.8757, 0.7699], ["O", 0.9962, 0.4982, 0.9614], ["O", 0.6826, 0.3624, 0.6504], ["Y", 0.1095, 0.6942, 0.8729], ["Y", 0.3748, 0.8122, 0.9307], ["Y", 0.406, 0.3386, 0.9331], ["O", 0.7921, 0.8793, 0.9007], ["Y", 0.5932, 0.1881, 0.682], ["O", 0.5512, 0.6129, 0.8384], ["O", 0.4053, 0.3097, 0.8457], ["O", 0.5581, 0.7655, 0.7173], ["Y", 0.6256, 0.2138, 0.8094], ["O", 0.6943, 0.4508, 0.8098], ["O", 0.9978, 0.2788, 0.709], ["Y", 0.1281, 0.6839, 0.7447], ["O", 0.0018, 0.2323, 0.8988], ["O", 0.682, 0.8606, 0.963], ["O", 0.1869, 0.3249, 0.9631], ["O", 0.6911, 0.0746, 0.7138], ["O", 0.2927, 0.5827, 0.7799], ["Mg", 0.4002, 0.5945, 0.7389], ["O", 0.6201, 0.2509, 0.7611], ["Y", 0.1618, 0.4676, 0.6812], ["O", 0.2174, 0.6231, 0.9008], ["O", 0.7312, 0.6298, 0.7091], ["O", 0.9571, 0.4932, 0.7695], ["Y", 0.1591, 0.961, 0.9319], ["Mg", 0.3605, 0.5992, 0.8734], ["O", 0.99, 0.232, 0.7739], ["O", 0.8577, 0.6837, 0.8411], ["O", 0.8303, 0.1819, 0.964], ["O", 0.3131, 0.4318, 0.9023], ["Y", 0.4411, 0.8268, 0.6848], ["Mg", 0.655, 0.1596, 0.9442], ["O", 0.4982, 0.9963, 0.9632], ["Y", 0.1684, 0.9657, 0.681], ["O", 0.4591, 0.2616, 0.7104], ["Y", 0.9284, 0.8723, 0.8664], ["Y", 0.6171, 0.4387, 0.7379], ["O", 0.5498, 0.562, 0.7699], ["O", 0.0283, 0.0237, 0.7141], ["O", 0.6367, 0.4947, 0.9088], ["Y", 0.4, 0.4469, 0.8085], ["Y", 0.8845, 0.8157, 0.7358], ["O", 0.5017, 0.5056, 0.6521], ["Y", 0.6443, 0.69, 0.9315], ["Mg", 0.6489, 0.675, 0.6739], ["O", 0.3849, 0.0292, 0.8191], ["Y", 0.1357, 0.4423, 0.9306], ["O", 0.5052, 0.0039, 0.6503], ["Y", 0.8792, 0.5689, 0.6784], ["Mg", 0.3713, 0.337, 0.6768], ["O", 0.3272, 0.1503, 0.9633], ["Y", 0.3755, 0.8128, 0.8051], ["Y", 0.6431, 0.4718, 0.8581], ["O", 0.1896, 0.3265, 0.6511], ["O", 0.0069, 0.0023, 0.9619], ["Y", 0.0739, 0.4338, 0.8036], ["O", 0.6876, 0.0833, 0.9054], ["O", 0.7731, 0.3903, 0.71], ["O", 0.2701, 0.1543, 0.9025], ["O", 0.3371, 0.1621, 0.6525], ["O", 0.5051, 0.7397, 0.9045], ["O", 0.0097, 0.5011, 0.6514], ["Y", 0.3763, 0.0935, 0.8655], ["O", 0.1076, 0.6513, 0.823], ["O", 0.3142, 0.6397, 0.9631], ["Y", 0.7274, 0.7291, 0.8036], ["O", 0.9161, 0.4777, 0.8894], ["O", 0.3653, 0.9715, 0.7047], ["O", 0.8236, 0.1829, 0.6504], ["O", 0.2211, 0.4307, 0.8386], ["Y", 0.851, 0.5415, 0.9312], ["Y", 0.8711, 0.055, 0.9327], ["O", 0.8166, 0.6846, 0.6494], ["O", 0.5063, 0.5184, 0.9646], ["O", 0.1498, 0.8131, 0.6497], ["O", 0.9502, 0.7711, 0.7802], ["O", 0.3283, 0.6573, 0.6511], ["O", 0.2622, 0.1576, 0.7707], ["O", 0.3085, 0.4112, 0.7136], ["O", 0.9902, 0.7692, 0.9037], ["O", 0.2586, 0.6459, 0.7142], ["O", 0.7913, 0.9274, 0.8346], ["Mg", 0.9113, 0.5963, 0.8047], ["O", 0.822, 0.6778, 0.9628], ["Y", 0.1377, 0.2269, 0.7393], ["Y", 0.8393, 0.282, 0.741], ["Y", 0.4067, 0.0849, 0.7462], ["O", 0.7905, 0.9055, 0.7686], ["O", 0.0308, 0.7531, 0.711], ["O", 0.4129, 0.7886, 0.8508], ["Y", 0.871, 0.0679, 0.6813], ["Mg", 0.8208, 0.0636, 0.7992], ["Mg", 0.6416, 0.9248, 0.746], ["O", 0.2917, 0.9102, 0.8977], ["O", 0.1883, 0.8262, 0.9631], ["O", 0.0049, 0.0043, 0.6519]]}, "structure_after_r2scan": {"lattice_angstrom": [[9.228, 5.328, 0.0], [-9.228, 5.328, 0.0], [0.0, 0.0, 44.657]], "sites_fractional": [["Si", 0.0024, 0.5005, 0.6139], ["Si", 0.164, 0.8287, 0.6131], ["Si", 0.0002, 0.0008, 0.6143], ["Si", 0.1702, 0.3302, 0.614], ["Si", 0.3316, 0.6638, 0.6142], ["Si", 0.3336, 0.1641, 0.6148], ["Si", 0.4986, 0.4999, 0.6145], ["Si", 0.6661, 0.8379, 0.6155], ["Si", 0.4999, 0.0003, 0.6137], ["Si", 0.6689, 0.3394, 0.6137], ["Si", 0.8312, 0.6722, 0.6127], ["Si", 0.8319, 0.1716, 0.6136], ["C", 0.1672, 0.6651, 0.5993], ["C", 0.3324, 0.9984, 0.6001], ["C", 0.1679, 0.1647, 0.5999], ["C", 0.3332, 0.4991, 0.5998], ["C", 0.4991, 0.8329, 0.6006], ["C", 0.499, 0.3334, 0.6004], ["C", 0.6633, 0.6692, 0.6001], ["C", 0.8329, 0.0024, 0.6008], ["C", 0.6653, 0.1696, 0.5997], ["C", 0.8361, 0.5045, 0.6], ["C", 0.9998, 0.835, 0.5994], ["C", 0.0027, 0.3339, 0.6002], ["Si", 0.1668, 0.6661, 0.5573], ["Si", 0.3331, 0.9999, 0.5576], ["Si", 0.167, 0.1661, 0.5576], ["Si", 0.3333, 0.4998, 0.5576], ["Si", 0.4999, 0.8329, 0.5578], ["Si", 0.4994, 0.333, 0.5577], ["Si", 0.6654, 0.6673, 0.5576], ["Si", 0.833, 0.0, 0.5579], ["Si", 0.6661, 0.1671, 0.5574], ["Si", 0.8341, 0.5009, 0.5575], ["Si", 0.0, 0.8338, 0.5573], ["Si", 0.0008, 0.3335, 0.5576], ["C", 0.1667, 0.5, 0.5433], ["C", 0.3333, 0.8333, 0.5433], ["C", 0.1667, 1.0, 0.5433], ["C", 0.3333, 0.3333, 0.5433], ["C", 0.5, 0.6667, 0.5433], ["C", 0.5, 0.1667, 0.5433], ["C", 0.6667, 0.5, 0.5433], ["C", 0.8333, 0.8333, 0.5433], ["C", 0.6667, 1.0, 0.5433], ["C", 0.8333, 0.3333, 0.5433], ["C", 0.0, 0.6667, 0.5433], ["C", 0.0, 0.1667, 0.5433], ["Si", 0.1667, 0.5, 0.5009], ["Si", 0.3333, 0.8333, 0.5009], ["Si", 0.1667, 1.0, 0.5009], ["Si", 0.3333, 0.3333, 0.5009], ["Si", 0.5, 0.6667, 0.5009], ["Si", 0.5, 0.1667, 0.5009], ["Si", 0.6667, 0.5, 0.5009], ["Si", 0.8333, 0.8333, 0.5009], ["Si", 0.6667, 1.0, 0.5009], ["Si", 0.8333, 0.3333, 0.5009], ["Si", 0.0, 0.6667, 0.5009], ["Si", 0.0, 0.1667, 0.5009], ["C", 0.1667, 0.6667, 0.4868], ["C", 0.3333, 0.0, 0.4868], ["C", 0.1667, 0.1667, 0.4868], ["C", 0.3333, 0.5, 0.4868], ["C", 0.5, 0.8333, 0.4868], ["C", 0.5, 0.3333, 0.4868], ["C", 0.6667, 0.6667, 0.4868], ["C", 0.8333, 0.0, 0.4868], ["C", 0.6667, 0.1667, 0.4868], ["C", 0.8333, 0.5, 0.4868], ["C", 0.0, 0.8333, 0.4868], ["C", 0.0, 0.3333, 0.4868], ["Si", 0.1667, 0.6667, 0.4445], ["Si", 0.3333, 0.0, 0.4445], ["Si", 0.1667, 0.1667, 0.4445], ["Si", 0.3333, 0.5, 0.4445], ["Si", 0.5, 0.8333, 0.4445], ["Si", 0.5, 0.3333, 0.4445], ["Si", 0.6667, 0.6667, 0.4445], ["Si", 0.8333, 0.0, 0.4445], ["Si", 0.6667, 0.1667, 0.4445], ["Si", 0.8333, 0.5, 0.4445], ["Si", 0.0, 0.8333, 0.4445], ["Si", 0.0, 0.3333, 0.4445], ["C", 1.0, 0.5, 0.4305], ["C", 0.1667, 0.8333, 0.4305], ["C", 0.0, 0.0, 0.4305], ["C", 0.1667, 0.3333, 0.4305], ["C", 0.3333, 0.6667, 0.4305], ["C", 0.3333, 0.1667, 0.4305], ["C", 0.5, 0.5, 0.4305], ["C", 0.6667, 0.8333, 0.4305], ["C", 0.5, 1.0, 0.4305], ["C", 0.6667, 0.3333, 0.4305], ["C", 0.8333, 0.6667, 0.4305], ["C", 0.8333, 0.1667, 0.4305], ["Si", 1.0, 0.5, 0.3881], ["Si", 0.1667, 0.8333, 0.3881], ["Si", 0.0, 0.0, 0.3881], ["Si", 0.1667, 0.3333, 0.3881], ["Si", 0.3333, 0.6667, 0.3881], ["Si", 0.3333, 0.1667, 0.3881], ["Si", 0.5, 0.5, 0.3881], ["Si", 0.6667, 0.8333, 0.3881], ["Si", 0.5, 1.0, 0.3881], ["Si", 0.6667, 0.3333, 0.3881], ["Si", 0.8333, 0.6667, 0.3881], ["Si", 0.8333, 0.1667, 0.3881], ["C", 0.1667, 0.6667, 0.374], ["C", 0.3333, 0.0, 0.374], ["C", 0.1667, 0.1667, 0.374], ["C", 0.3333, 0.5, 0.374], ["C", 0.5, 0.8333, 0.374], ["C", 0.5, 0.3333, 0.374], ["C", 0.6667, 0.6667, 0.374], ["C", 0.8333, 0.0, 0.374], ["C", 0.6667, 0.1667, 0.374], ["C", 0.8333, 0.5, 0.374], ["C", 0.0, 0.8333, 0.374], ["C", 0.0, 0.3333, 0.374], ["H", 0.1667, 0.6667, 0.3501], ["H", 0.3333, 0.0, 0.3501], ["H", 0.1667, 0.1667, 0.3501], ["H", 0.3333, 0.5, 0.3501], ["H", 0.5, 0.8333, 0.3501], ["H", 0.5, 0.3333, 0.3501], ["H", 0.6667, 0.6667, 0.3501], ["H", 0.8333, 0.0, 0.3501], ["H", 0.6667, 0.1667, 0.3501], ["H", 0.8333, 0.5, 0.3501], ["H", 0.0, 0.8333, 0.3501], ["H", 0.0, 0.3333, 0.3501], ["Si", 0.9988, 0.499, 0.9985], ["Si", 0.1695, 0.8287, 0.9997], ["Si", 0.0016, 0.9996, 0.9993], ["Si", 0.1719, 0.3287, 0.0001], ["Si", 0.3284, 0.6578, 0.9998], ["Si", 0.3312, 0.1602, 0.0], ["Si", 0.5005, 0.5034, 0.0011], ["Si", 0.6683, 0.8384, 0.9997], ["Si", 0.4967, 0.9958, 0.9999], ["Si", 0.665, 0.3343, 0.9981], ["Si", 0.831, 0.6694, 0.9992], ["Si", 0.8344, 0.1705, 0.0006], ["C", 0.1646, 0.6623, 0.014], ["C", 0.3328, 0.9966, 0.0144], ["C", 0.1667, 0.1624, 0.0144], ["C", 0.3329, 0.4972, 0.0149], ["C", 0.4971, 0.8295, 0.0132], ["C", 0.4989, 0.3325, 0.0129], ["C", 0.6675, 0.6705, 0.0142], ["C", 0.8358, 0.003, 0.0136], ["C", 0.6647, 0.1668, 0.0132], ["C", 0.832, 0.5004, 0.0124], ["C", 0.0015, 0.8324, 0.0128], ["C", 0.0036, 0.3346, 0.0131], ["Si", 0.166, 0.6656, 0.0562], ["Si", 0.3331, 0.9992, 0.0564], ["Si", 0.1665, 0.1656, 0.0564], ["Si", 0.333, 0.4995, 0.0567], ["Si", 0.4991, 0.8322, 0.056], ["Si", 0.4999, 0.3329, 0.0559], ["Si", 0.6669, 0.6676, 0.0563], ["Si", 0.8341, 0.0006, 0.0562], ["Si", 0.6659, 0.1668, 0.056], ["Si", 0.833, 0.5, 0.0556], ["Si", 0.0004, 0.8332, 0.0558], ["Si", 0.0011, 0.334, 0.0559], ["C", 0.1667, 0.5, 0.0704], ["C", 0.3333, 0.8333, 0.0704], ["C", 0.1667, 1.0, 0.0704], ["C", 0.3333, 0.3333, 0.0704], ["C", 0.5, 0.6667, 0.0704], ["C", 0.5, 0.1667, 0.0704], ["C", 0.6667, 0.5, 0.0704], ["C", 0.8333, 0.8333, 0.0704], ["C", 0.6667, 1.0, 0.0704], ["C", 0.8333, 0.3333, 0.0704], ["C", 0.0, 0.6667, 0.0704], ["C", 0.0, 0.1667, 0.0704], ["Si", 0.1667, 0.5, 0.1128], ["Si", 0.3333, 0.8333, 0.1128], ["Si", 0.1667, 1.0, 0.1128], ["Si", 0.3333, 0.3333, 0.1128], ["Si", 0.5, 0.6667, 0.1128], ["Si", 0.5, 0.1667, 0.1128], ["Si", 0.6667, 0.5, 0.1128], ["Si", 0.8333, 0.8333, 0.1128], ["Si", 0.6667, 1.0, 0.1128], ["Si", 0.8333, 0.3333, 0.1128], ["Si", 0.0, 0.6667, 0.1128], ["Si", 0.0, 0.1667, 0.1128], ["C", 0.1667, 0.6667, 0.1269], ["C", 0.3333, 0.0, 0.1269], ["C", 0.1667, 0.1667, 0.1269], ["C", 0.3333, 0.5, 0.1269], ["C", 0.5, 0.8333, 0.1269], ["C", 0.5, 0.3333, 0.1269], ["C", 0.6667, 0.6667, 0.1269], ["C", 0.8333, 0.0, 0.1269], ["C", 0.6667, 0.1667, 0.1269], ["C", 0.8333, 0.5, 0.1269], ["C", 0.0, 0.8333, 0.1269], ["C", 0.0, 0.3333, 0.1269], ["Si", 0.1667, 0.6667, 0.1692], ["Si", 0.3333, 0.0, 0.1692], ["Si", 0.1667, 0.1667, 0.1692], ["Si", 0.3333, 0.5, 0.1692], ["Si", 0.5, 0.8333, 0.1692], ["Si", 0.5, 0.3333, 0.1692], ["Si", 0.6667, 0.6667, 0.1692], ["Si", 0.8333, 0.0, 0.1692], ["Si", 0.6667, 0.1667, 0.1692], ["Si", 0.8333, 0.5, 0.1692], ["Si", 0.0, 0.8333, 0.1692], ["Si", 0.0, 0.3333, 0.1692], ["C", 1.0, 0.5, 0.1831], ["C", 0.1667, 0.8333, 0.1831], ["C", 0.0, 0.0, 0.1831], ["C", 0.1667, 0.3333, 0.1831], ["C", 0.3333, 0.6667, 0.1831], ["C", 0.3333, 0.1667, 0.1831], ["C", 0.5, 0.5, 0.1831], ["C", 0.6667, 0.8333, 0.1831], ["C", 0.5, 1.0, 0.1831], ["C", 0.6667, 0.3333, 0.1831], ["C", 0.8333, 0.6667, 0.1831], ["C", 0.8333, 0.1667, 0.1831], ["Si", 1.0, 0.5, 0.2255], ["Si", 0.1667, 0.8333, 0.2255], ["Si", 0.0, 0.0, 0.2255], ["Si", 0.1667, 0.3333, 0.2255], ["Si", 0.3333, 0.6667, 0.2255], ["Si", 0.3333, 0.1667, 0.2255], ["Si", 0.5, 0.5, 0.2255], ["Si", 0.6667, 0.8333, 0.2255], ["Si", 0.5, 1.0, 0.2255], ["Si", 0.6667, 0.3333, 0.2255], ["Si", 0.8333, 0.6667, 0.2255], ["Si", 0.8333, 0.1667, 0.2255], ["C", 0.1667, 0.6667, 0.2397], ["C", 0.3333, 0.0, 0.2397], ["C", 0.1667, 0.1667, 0.2397], ["C", 0.3333, 0.5, 0.2397], ["C", 0.5, 0.8333, 0.2397], ["C", 0.5, 0.3333, 0.2397], ["C", 0.6667, 0.6667, 0.2397], ["C", 0.8333, 0.0, 0.2397], ["C", 0.6667, 0.1667, 0.2397], ["C", 0.8333, 0.5, 0.2397], ["C", 0.0, 0.8333, 0.2397], ["C", 0.0, 0.3333, 0.2397], ["H", 0.1667, 0.6667, 0.2636], ["H", 0.3333, 0.0, 0.2636], ["H", 0.1667, 0.1667, 0.2636], ["H", 0.3333, 0.5, 0.2636], ["H", 0.5, 0.8333, 0.2636], ["H", 0.5, 0.3333, 0.2636], ["H", 0.6667, 0.6667, 0.2636], ["H", 0.8333, 0.0, 0.2636], ["H", 0.6667, 0.1667, 0.2636], ["H", 0.8333, 0.5, 0.2636], ["H", 0.0, 0.8333, 0.2636], ["H", 0.0, 0.3333, 0.2636], ["O", 0.1316, 0.0268, 0.8464], ["Y", 0.1538, 0.9557, 0.8002], ["Y", 0.6191, 0.8922, 0.8714], ["O", 0.6646, 0.3344, 0.9603], ["O", 0.8405, 0.2356, 0.8249], ["O", 0.6663, 0.8451, 0.6535], ["O", 0.5943, 0.9838, 0.7871], ["O", 0.6096, 0.2274, 0.8605], ["Y", 0.1921, 0.2581, 0.8711], ["Y", 0.8273, 0.2604, 0.8737], ["O", 0.2582, 0.8664, 0.7694], ["O", 0.9932, 0.496, 0.9611], ["O", 0.6791, 0.3568, 0.6504], ["Y", 0.0994, 0.6905, 0.8721], ["Y", 0.3639, 0.808, 0.9312], ["Y", 0.4059, 0.3342, 0.9339], ["O", 0.7834, 0.8732, 0.9006], ["Y", 0.581, 0.1827, 0.6819], ["O", 0.5589, 0.6112, 0.839], ["O", 0.4052, 0.3078, 0.8466], ["O", 0.5462, 0.7607, 0.7188], ["Y", 0.6195, 0.2039, 0.8099], ["O", 0.6985, 0.4415, 0.8114], ["O", 0.9883, 0.2728, 0.709], ["Y", 0.1141, 0.6776, 0.7444], ["O", 0.9988, 0.2308, 0.8995], ["O", 0.6799, 0.8579, 0.9629], ["O", 0.189, 0.3209, 0.9637], ["O", 0.6814, 0.067, 0.7139], ["O", 0.2904, 0.5711, 0.7809], ["Mg", 0.3881, 0.5872, 0.7388], ["O", 0.6082, 0.2422, 0.7615], ["Y", 0.1536, 0.4621, 0.6809], ["O", 0.1989, 0.6126, 0.901], ["O", 0.7203, 0.6209, 0.7081], ["O", 0.9521, 0.4835, 0.7694], ["Y", 0.1533, 0.9585, 0.9324], ["Mg", 0.3484, 0.5951, 0.8749], ["O", 0.9825, 0.2256, 0.7738], ["O", 0.8672, 0.6897, 0.84], ["O", 0.8301, 0.1818, 0.9637], ["O", 0.3116, 0.4302, 0.9034], ["Y", 0.4325, 0.8218, 0.6851], ["Mg", 0.6519, 0.1563, 0.9445], ["O", 0.4949, 0.9922, 0.963], ["Y", 0.1589, 0.9609, 0.6801], ["O", 0.4505, 0.2582, 0.7106], ["Y", 0.9241, 0.8719, 0.8665], ["Y", 0.6099, 0.4326, 0.7379], ["O", 0.5513, 0.5571, 0.7711], ["O", 0.0146, 0.0158, 0.7131], ["O", 0.6321, 0.4927, 0.9091], ["Y", 0.4014, 0.4503, 0.8104], ["Y", 0.8727, 0.8074, 0.7348], ["O", 0.4985, 0.5, 0.6515], ["Y", 0.6353, 0.685, 0.9316], ["Mg", 0.6478, 0.6687, 0.6718], ["O", 0.3752, 0.0186, 0.8189], ["Y", 0.1358, 0.4375, 0.9325], ["O", 0.5041, 0.0002, 0.6505], ["Y", 0.8701, 0.5579, 0.678], ["Mg", 0.3635, 0.334, 0.6761], ["O", 0.3247, 0.1454, 0.9634], ["Y", 0.369, 0.8034, 0.805], ["Y", 0.6498, 0.4662, 0.8589], ["O", 0.1862, 0.3251, 0.6508], ["O", 0.0039, 0.0008, 0.962], ["Y", 0.0703, 0.4263, 0.8035], ["O", 0.6855, 0.0806, 0.9056], ["O", 0.7634, 0.3828, 0.7106], ["O", 0.2668, 0.1508, 0.9028], ["O", 0.3351, 0.159, 0.6524], ["O", 0.4955, 0.7373, 0.905], ["O", 0.0065, 0.4994, 0.651], ["Y", 0.3693, 0.0885, 0.8653], ["O", 0.1064, 0.6477, 0.822], ["O", 0.3115, 0.6361, 0.9632], ["Y", 0.729, 0.7272, 0.8037], ["O", 0.8887, 0.4758, 0.8853], ["O", 0.3575, 0.9688, 0.7042], ["O", 0.8254, 0.1816, 0.65], ["O", 0.217, 0.4287, 0.8397], ["Y", 0.8478, 0.5399, 0.931], ["Y", 0.8639, 0.0484, 0.9331], ["O", 0.8183, 0.6815, 0.6492], ["O", 0.5031, 0.5154, 0.9646], ["O", 0.1533, 0.8145, 0.6494], ["O", 0.9429, 0.7571, 0.7782], ["O", 0.3255, 0.6534, 0.6512], ["O", 0.2407, 0.1349, 0.7691], ["O", 0.2981, 0.4041, 0.7135], ["O", 0.9857, 0.7672, 0.9035], ["O", 0.2466, 0.6388, 0.7146], ["O", 0.788, 0.9239, 0.8349], ["Mg", 0.9076, 0.5875, 0.8043], ["O", 0.8196, 0.6754, 0.9624], ["Y", 0.1262, 0.2186, 0.7387], ["Y", 0.8298, 0.2727, 0.7411], ["Y", 0.3948, 0.0784, 0.7459], ["O", 0.7884, 0.9016, 0.7687], ["O", 0.0204, 0.7468, 0.7103], ["O", 0.4075, 0.78, 0.8504], ["Y", 0.8613, 0.0598, 0.6806], ["Mg", 0.8175, 0.0581, 0.7998], ["Mg", 0.6362, 0.9197, 0.7469], ["O", 0.2848, 0.9049, 0.8973], ["O", 0.1842, 0.8233, 0.963], ["O", 0.0017, 0.0024, 0.6513]]}, "definitions": "The barrier for holes is the channel's valence edge less the insulator's, and that for electrons is the insulator's conduction edge less the channel's. By our own rule, the glass's valence edge passes over one filled level for every 20 anions, which in oxides usually puts it 0.2 to 0.7 eV under the highest, and with nitrogen can put it further. Its conduction edge passes over up to as many empty levels that are spread over fewer than ten atoms.", "notes_on_the_results": {"known_limit": "Against 12 measured cases on GaN and SiC, ten of this method's conduction edges were within about 0.8 eV, as often high as low. MgO's was about 3 eV too low, and that of an oxide of Al and Ti 1.5 eV too high. So a change in the barrier for electrons between insulators was no better than predicting none. "}, "run_times": ["r²SCAN and HSE06 on the channel's crystal (8 atoms): 8 s on 16 vCPUs (Intel Xeon).", "melt, quench and vibrations of the glass with PET-MAD, 6 runs (108 atoms): 1,664 to 1,764 s each on 4 vCPUs (AMD EPYC).", "r²SCAN relaxation of the glass in the DFT code, 6 runs (108 atoms): 193 to 602 s each on 16 vCPUs (AMD EPYC, Intel Xeon).", "levels of the glass in the DFT code, once with HSE06 and twice with dielectric-dependent PBE0, 6 runs (108 atoms): 225 to 496 s each on 16 vCPUs (AMD EPYC, Intel Xeon).", "melt and quench of the insulator on the channel with PET-MAD, 10 runs (276 atoms): 1,029 to 1,886 s each on 16 vCPUs (AMD EPYC).", "r²SCAN relaxation of the stack in the DFT code, 10 runs (372 atoms): 174 to 323 s each on 16 vCPUs (AMD EPYC)."]}